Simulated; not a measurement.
{"material": "amorphous Hf₀.₆Si₀.₄O₂ on InP", "family": "amorphous insulators on silicon, germanium and other cubic channels", "design": {"channel": "InP", "host": "Hf", "guest": "Si", "share": 0.4, "nitrogen": 0}, "what": "band alignment of amorphous Hf₀.₆Si₀.₄O₂ and InP(001), as the mean of 10 stacks", "method": "A stack is periodic, with two abrupt interfaces on InP(001), and has no native oxide, interlayer, hydrogen or fixed charge. Both of the channel's faces end in In. The insulator has just enough extra anions to take the electrons of the faces' cut bonds. The insulator was melted and quenched between the faces by the learned potential PET-MAD, with every mass set to 25 u, under restraints that keep the channel whole, its back bonds free of anions, the anions apart and the film unpolarised. Then r²SCAN relaxed it for up to about eight steps at one k-point, with the channel's inner planes held, and lined up the two sides by the potentials at their atoms. The insulator's edges are medians over 6 cells of the glass alone, which PET-MAD quenched and r²SCAN relaxed. They are from PBE0 with 1/ε∞ of exact exchange, in one snapshot of PET-MAD's zero-point and 300 K vibrations. The channel's edges are HSE06's at r²SCAN's lattice, with the valence edge raised as spin–orbit coupling raises r²SCAN's. The code is our DFT code, but for the channel's lattice and spin–orbit shift and the glass's ε∞, which are VASP's. The optical permittivity is from r²SCAN in VASP.", "check_against_measurements": {"summary": "This method failed its check, against internal photoemission from one group on 12 channels and photoemission from seven groups on silicon. Between channels, a change in the insulator's conduction edge over the channel's valence edge was 0.68 eV off (root mean square), where 0.5 was allowed and predicting no change gives 0.70. A change of insulator was 0.69 eV off for electrons, against 0.64, and 0.87 for holes, against 0.92. Without silica, both were about twice as far off as predicting no change. Against internal photoemission, the conduction edges of insulators other than silica lay 0.5 eV too low on silicon, on average, and 0.5 eV too high on germanium. Barriers for holes were 0.7 eV too high on average, and Al₂O₃'s and HfO₂'s on silicon 0.9 to 2.3 eV too high. Nine of the alloy channels weren't compared, SiGe among them. The channel's gap, which the barrier for electrons subtracts, is unchecked, as are the density, the permittivity and the bonds.", "properties": {}}, "caveats": ["The potential feels no long-range field, and it sets where the ions near the interface end up, and so the interface's dipole. Melting eight pairs again in r²SCAN moved their mean barriers by up to 0.7 eV, and the standard errors leave that out.", "A stack has a gap if r²SCAN gives it over 0.3 eV at its one k-point. The others are averaged in, and the mean is unsound if they are the majority.", "By our own rule, a cell is partly crystallised if its cations' strongest Bragg peak is over half a perfect crystal's. Glassy ones have 0.15 to 0.4 of it, and some lie between.", "The hybrid's gaps of these glasses can miss those of real films by about 2 eV either way. Silica's is 9.9 eV against a measured 8.9 (Afanas'ev and Stesmans, 2000)."], "percent_of_stacks_with_a_gap": 100.0, "channel_gap_ev": 1.329, "values": {"electron_barrier_ev": 3.292, "hole_barrier_ev": 2.752, "insulator_gap_ev": 7.373, "density_g_cm3": 5.675, "optical_permittivity": 3.046}, "standard_errors_of_sampling": {"electron_barrier_ev": 0.106, "hole_barrier_ev": 0.067, "insulator_gap_ev": 0.101, "density_g_cm3": 0.125, "optical_permittivity": 0.05}, "standard_deviation_between_stacks_ev": 0.183, "with_the_glass_edges_from": {"r2scan": {"electron_barrier_ev": 2.35, "hole_barrier_ev": 1.232}, "hse06": {"electron_barrier_ev": 2.707, "hole_barrier_ev": 2.01}, "dielectric_dependent_pbe0_at_rest": {"electron_barrier_ev": 3.341, "hole_barrier_ev": 2.927}}, "partly_crystallised_but_counted_with_the_rest": {"stacks": "0 of 10", "cells_of_the_glass": "0 of 6"}, "definitions": "The barrier for holes is the channel's valence edge less the insulator's, and that for electrons is the insulator's conduction edge less the channel's. By our own rule, the glass's valence edge passes over one filled level for every 20 anions, which in oxides usually puts it 0.2 to 0.7 eV under the highest, and with nitrogen can put it further. Its conduction edge passes over up to as many empty levels that are spread over fewer than ten atoms.", "run_times": ["r²SCAN and HSE06 on the channel's crystal in our DFT code (8 atoms): 28 s on 16 vCPUs (AMD EPYC).", "melt, quench and vibrations of the glass with PET-MAD, 6 runs (105 atoms): 1,187 to 1,259 s each on 4 vCPUs (Intel Xeon).", "r²SCAN relaxation of the glass in our DFT code, 6 runs (105 atoms): 178 to 429 s each on 16 vCPUs (AMD EPYC, Intel Xeon).", "levels of the glass in our DFT code, once with HSE06 and twice with dielectric-dependent PBE0, 6 runs (105 atoms): 356 to 573 s each on 16 vCPUs (AMD EPYC, Intel Xeon).", "melt and quench of the insulator on the channel with PET-MAD, 10 runs (250 atoms): 572 to 1,605 s each on 16 vCPUs (AMD EPYC, Intel Xeon).", "r²SCAN relaxation of the stack in our DFT code, 10 runs (250 atoms): 247 to 760 s each on 16 vCPUs (AMD EPYC, Intel Xeon)."]}